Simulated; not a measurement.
{"formula": "Cu3O2(BO3)", "space_group": "P2_1/c", "property": "magnetic ground state among collinear orders", "method": {"name": "r²SCAN", "program": "dft", "known_error": "On insulators without a U in our tests, it told rightly whether a magnet has a net moment or is an antiferromagnet in 124 of 135, missed measured ordered moments by 0.4 μB on average, and gave an order to 9 of 22 that really have none. Its competing phases and elements may have used one too. Put on one zero, their energies agreed within 0.13 meV per atom in nine of ten, but about one magnetic run in fifty ended in another state."}, "notes": ["The moments are spins alone, and a site's is that within a sphere whose radius is about 0.4 of its atom's shortest bond.", "A label such as Cu1 counts that element's sites, in the structure's order."], "caution": "Some of these results are doubtful; see the notes after them.", "structure": {"cell": {"a": 3.261, "b": 9.351, "c": 11.868, "beta": 93.62}, "sites": [["Cu", "2a", 0, 0, 0], ["Cu", "2d", 0.5, 0, 0.5], ["Cu", "4e", 0.0924, 0.0218, 0.2755], ["Cu", "4e", 0.3936, 0.7325, 0.6231], ["B", "4e", 0.3557, 0.7373, 0.3702], ["O", "4e", 0.013, 0.5831, 0.6434], ["O", "4e", 0.2065, 0.128, 0.4116], ["O", "4e", 0.307, 0.6725, 0.2671], ["O", "4e", 0.3368, 0.6587, 0.4672], ["O", "4e", 0.4408, 0.618, 0.872]], "relaxed_in": "r²SCAN", "starting_structure": "a calculated one from the Materials Project"}, "values": {"magnetic_order": "antiferromagnetic", "kind_of_order_is_decided_in_this_method": true, "net_moment_μB_per_formula_unit": 0.0, "site_moments_μB": {"Cu1": [0.29, -0.29], "Cu2": [0.06, -0.06], "Cu3": [0.59, -0.59], "Cu4": [0.58, -0.58], "O1": [0.03, -0.03], "O2": [0.16, -0.16], "O3": [0.08, -0.08], "O4": [0.04, -0.04]}, "list_of_orders": [{"order": "the ground state's order (spins opposed in none of the Cu3–Cu4 pairs at 3.04 Å, none at 3.10 Å, all at 3.15 Å and all of the Cu1–Cu3 pairs at 3.27 Å)", "energy_meV_per_magnetic_atom": -9.6}, {"order": "spins opposed in all of the Cu3–Cu4 pairs at 3.04 Å, none at 3.10 Å, all at 3.15 Å and all of the Cu1–Cu3 pairs at 3.27 Å", "energy_meV_per_magnetic_atom": -7.3}, {"order": "spins opposed in half of the Cu3–Cu4 pairs at 3.04 Å, half at 3.10 Å, half at 3.15 Å and half of the Cu1–Cu3 pairs at 3.27 Å", "energy_meV_per_magnetic_atom": -5.6}, {"order": "parallel spins", "energy_meV_per_magnetic_atom": 0}]}, "ground_state": {"method": "r²SCAN", "program": "dft", "energy_above_hull_meV_per_atom": 24}, "notes_on_the_results": {"notes": ["By their coarse meshes of k-points, the list's energies can be several meV off.", "Spins are parallel out to 3.08 Å, and opposed in all of the Cu3–Cu4 pairs at 3.18 Å and in none of the Cu3–Cu3 pairs at 3.26 Å. That leaves out the Cu atoms with smaller moments.", "This is the lowest state found from 53 collinear starts. The list's distances and energies, per magnetic atom, are from rougher runs with fewer k-points, on the structure relaxed from parallel spins. With the two compared states relaxed and with the full k-points, this state lies 13.9 meV per magnetic atom below parallel spins. The list leaves out further states, from −5.4 up. The atoms that count as magnetic here are 2/3 of the Cu.", "Without a U, the gap in r²SCAN of a compound with moments on an open d shell can be several times too narrow."]}}